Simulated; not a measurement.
{"series": "Planar faults in hcp Re", "what_changes": "the fault or slip", "about": "These values are gathered from the members' own records, and the series may have further members that aren't given here. A pair of members is compared in the methods that have both. The methods disagree on it if two put it in opposite orders, each by more than any stated margin, and it's otherwise too close to tell if one is within that margin. Signs are counted likewise. A percentage is null where the mean size is within the margin. Agreement between methods doesn't show that they're right.", "quantities": [{"quantity": "the fault's energy, in mJ/m²", "methods_and_checks": [{"for": ["I1 stacking fault on (0 0 0 1)", "I2 stacking fault on (0 0 0 1)", "I3 (T2) stacking fault on (0 0 0 1)", "extrinsic stacking fault on (0 0 0 1)", "inclusion of four cubically stacked layers on (0 0 0 1)"], "about": "r²SCAN relaxed a member in the DFT code, with plane waves and PAW, and any other functional is a single point on that structure, scaled to its own volume but for HSE06 and TASK. Against measured intrinsic faults in eight fcc metals, three of them from compilations, the median error was 7% (11 mJ/m²) in r²SCAN, 9% in PBEsol and 21% in RPBE. Other stackings weren't checked, nor any hcp metal but Co."}, {"for": ["coherent twin boundary on (1 0 -1 1)", "coherent twin boundary on (1 0 -1 2)"], "about": "r²SCAN relaxed a member in the DFT code, with plane waves and PAW, and any other functional is a single point on that structure, scaled to its own volume but for HSE06 and TASK. Boundaries of this sort haven't been checked against measurements."}], "members": [{"member": "I1 stacking fault on (0 0 0 1)", "r2SCAN": 44.3, "PBEsol": 62.6, "RPBE": 52.3, "LDA": 70.0}, {"member": "I2 stacking fault on (0 0 0 1)", "r2SCAN": 201.0, "PBEsol": 221.0, "RPBE": 200.0, "LDA": 233.0}, {"member": "I3 (T2) stacking fault on (0 0 0 1)", "r2SCAN": 30.7, "PBEsol": 53.9, "RPBE": 47.6, "LDA": 61.7}, {"member": "coherent twin boundary on (1 0 -1 1)", "r2SCAN": 362.0, "PBEsol": 405.0, "RPBE": 357.0, "LDA": 413.0}, {"member": "coherent twin boundary on (1 0 -1 2)", "r2SCAN": 677.0, "PBEsol": 715.0, "RPBE": 649.0, "LDA": 726.0}, {"member": "extrinsic stacking fault on (0 0 0 1)", "r2SCAN": 341.0, "PBEsol": 376.0, "RPBE": 337.0, "LDA": 399.0}, {"member": "inclusion of four cubically stacked layers on (0 0 0 1)", "r2SCAN": 475.0, "PBEsol": 521.0, "RPBE": 468.0, "LDA": 553.0}], "agreement": {"margin": 2.0, "all methods": {"on_each_member's_sign": {"agree": 7, "disagree": 0}, "on_each_pair's_order": {"agree": 21, "disagree": 0}}, "PBEsol against r2SCAN": {"on_each_member's_sign": {"agree": 7, "disagree": 0}, "on_each_pair's_order": {"agree": 21, "disagree": 0}, "mean_difference": 31.9, "mean_absolute_difference_as_percent_of_the_mean_size": 10.5, "mean_absolute_difference_in_changes_between_members_as_percent_of_their_mean_size": 4.9}, "RPBE against r2SCAN": {"on_each_member's_sign": {"agree": 7, "disagree": 0}, "on_each_pair's_order": {"agree": 21, "disagree": 0}, "mean_difference": -2.87, "mean_absolute_difference_as_percent_of_the_mean_size": 3.3, "mean_absolute_difference_in_changes_between_members_as_percent_of_their_mean_size": 5.7}, "LDA against r2SCAN": {"on_each_member's_sign": {"agree": 7, "disagree": 0}, "on_each_pair's_order": {"agree": 21, "disagree": 0}, "mean_difference": 46.4, "mean_absolute_difference_as_percent_of_the_mean_size": 15.2, "mean_absolute_difference_in_changes_between_members_as_percent_of_their_mean_size": 7.8}}}]}